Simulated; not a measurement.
{"series": "Permittivity and gap: anatase TiO₂ with n times 2 In for Ti and 1 W for Ti, in the lowest arrangement found, stress-free", "what_changes": "the share", "about": "These values are gathered from the members' own records, and the series may have further members that aren't given here. A pair of members is compared in the methods that have both. The methods disagree on it if two put it in opposite orders, each by more than any stated margin, and it's otherwise too close to tell if one is within that margin. Signs are counted likewise. A percentage is null where the mean size is within the margin. Agreement between methods doesn't show that they're right.", "quantities": [{"quantity": "1000 over the mean static permittivity", "methods_and_checks": [{"for": ["n = 0"], "about": "DFT in VASP at 0 K, in small ordered cells, from structures that the learned potential PET-MAD proposed. Each functional has its own relaxations. A ferroelectric cell's permittivity is that of one frozen domain. So a dopant or strain that makes it more polar can lower it here, and yet raise it at room temperature, by bringing the Curie point nearer. No such permittivity has a check against measurements. Of the checks against measurements that bear on such cells, r²SCAN+rVV10 passed 1 and missed 2, as the members' records say."}, {"for": ["n = 1 in 16 formula units, Ti₁₃In₂WO₃₂", "n = 1 in 8 formula units, Ti₅In₂WO₁₆"], "about": "DFT in VASP at 0 K, in small ordered cells, from structures that the learned potential PET-MAD proposed. Each functional has its own relaxations. A ferroelectric cell's permittivity is that of one frozen domain. So a dopant or strain that makes it more polar can lower it here, and yet raise it at room temperature, by bringing the Curie point nearer. No such permittivity has a check against measurements. Of the checks against measurements that bear on such cells, r²SCAN+rVV10 passed 1 and missed 3, as the members' records say. It missed the check of changes with doping and alloying. A doped cell is one arrangement in one shape of cell, either of which can decide the sign of a change."}], "members": [{"member": "n = 0", "r²SCAN+rVV10": 21.0, "PBEsol": 19.3, "LDA": 22.4}, {"member": "n = 1 in 16 formula units, Ti₁₃In₂WO₃₂", "note": "As the cell repeats, its added In and W atoms form endless sheets of sites under 4 Å apart. By formal charges, its ions' shifts give a polarisation in µC/cm² of 1.8 in r²SCAN+rVV10, 2.1 in PBEsol and 1 in the LDA. Its own record lists a doubt.", "r²SCAN+rVV10": 22.4, "PBEsol": 22.0, "LDA": 15.0}, {"member": "n = 1 in 8 formula units, Ti₅In₂WO₁₆", "note": "As the cell repeats, its added In and W atoms form endless sheets of sites under 4 Å apart. By formal charges, its ions' shifts give a polarisation in µC/cm² of 5.2 in r²SCAN+rVV10, 6.3 in PBEsol and 5 in the LDA. Its own record lists a doubt.", "r²SCAN+rVV10": 19.9, "PBEsol": 23.4, "LDA": 23.2}], "agreement": {"margin": 0.4, "all methods": {"on_each_member's_sign": {"agree": 3, "disagree": 0}, "on_each_pair's_order": {"agree": 0, "disagree": 3}}, "PBEsol against r²SCAN+rVV10": {"on_each_member's_sign": {"agree": 3, "disagree": 0}, "on_each_pair's_order": {"agree": 1, "disagree": 2}, "mean_difference": 0.467, "mean_absolute_difference_as_percent_of_the_mean_size": 8.8, "mean_absolute_difference_in_changes_between_members_as_percent_of_their_mean_size": 208.0}, "LDA against r²SCAN+rVV10": {"on_each_member's_sign": {"agree": 3, "disagree": 0}, "on_each_pair's_order": {"agree": 0, "disagree": 3}, "mean_difference": -0.9, "mean_absolute_difference_as_percent_of_the_mean_size": 19.1, "mean_absolute_difference_in_changes_between_members_as_percent_of_their_mean_size": 428.0}}}, {"quantity": "the permittivity between fields of ±1 MV/cm along the most polarisable axis", "methods_and_checks": [{"for": ["n = 0"], "about": "DFT in VASP at 0 K, in small ordered cells, from structures that the learned potential PET-MAD proposed. Each functional has its own relaxations. Of the checks against measurements that bear on such cells, r²SCAN+rVV10 passed none and missed 1, as the members' records say."}, {"for": ["n = 1 in 16 formula units, Ti₁₃In₂WO₃₂", "n = 1 in 8 formula units, Ti₅In₂WO₁₆"], "about": "DFT in VASP at 0 K, in small ordered cells, from structures that the learned potential PET-MAD proposed. Each functional has its own relaxations. Of the checks against measurements that bear on such cells, r²SCAN+rVV10 passed none and missed 1, as the members' records say. A doped cell is one arrangement in one shape of cell, either of which can decide the sign of a change."}], "members": [{"member": "n = 0", "r²SCAN+rVV10": 57.3, "PBEsol": 62.6, "LDA": 53.1}, {"member": "n = 1 in 16 formula units, Ti₁₃In₂WO₃₂", "note": "As the cell repeats, its added In and W atoms form endless sheets of sites under 4 Å apart. The field switches it in r²SCAN+rVV10 and PBEsol. Its own record lists a doubt.", "r²SCAN+rVV10": 78.3, "PBEsol": 84.2, "LDA": 69.5}, {"member": "n = 1 in 8 formula units, Ti₅In₂WO₁₆", "note": "As the cell repeats, its added In and W atoms form endless sheets of sites under 4 Å apart. The field switches it in PBEsol. Its own record lists a doubt.", "r²SCAN+rVV10": 64.3, "PBEsol": 74.8, "LDA": 53.6}], "agreement": {"margin": 2.1, "all methods": {"on_each_member's_sign": {"agree": 3, "disagree": 0}, "on_each_pair's_order": {"agree": 2, "disagree": 0, "too_close_to_tell": 1}}, "PBEsol against r²SCAN+rVV10": {"on_each_member's_sign": {"agree": 3, "disagree": 0}, "on_each_pair's_order": {"agree": 3, "disagree": 0}, "mean_difference": 7.23, "mean_absolute_difference_as_percent_of_the_mean_size": 10.9, "mean_absolute_difference_in_changes_between_members_as_percent_of_their_mean_size": 24.8}, "LDA against r²SCAN+rVV10": {"on_each_member's_sign": {"agree": 3, "disagree": 0}, "on_each_pair's_order": {"agree": 2, "disagree": 0, "too_close_to_tell": 1}, "mean_difference": -7.9, "mean_absolute_difference_as_percent_of_the_mean_size": 11.9, "mean_absolute_difference_in_changes_between_members_as_percent_of_their_mean_size": 31.0}}}, {"quantity": "the gap, in eV", "methods_and_checks": [{"for": ["n = 0"], "about": "DFT in VASP at 0 K, in small ordered cells, from structures that the learned potential PET-MAD proposed. Each functional has its own relaxations, but for the hybrids and any G₀W₀, which are on the r²SCAN+rVV10 structures. Of the checks against measurements that bear on such cells, HSE06 passed 1 and missed none, as the members' records say."}, {"for": ["n = 1 in 16 formula units, Ti₁₃In₂WO₃₂", "n = 1 in 8 formula units, Ti₅In₂WO₁₆"], "about": "DFT in VASP at 0 K, in small ordered cells, from structures that the learned potential PET-MAD proposed. Each functional has its own relaxations, but for the hybrids and any G₀W₀, which are on the r²SCAN+rVV10 structures. Of the checks against measurements that bear on such cells, HSE06 passed 1 and missed none, as the members' records say. A doped cell is one arrangement in one shape of cell, either of which can decide the sign of a change."}], "members": [{"member": "n = 0", "r²SCAN+rVV10": 2.55, "PBEsol": 2.14, "LDA": 2.11, "HSE06": 3.69, "dielectric-dependent hybrid": 3.5, "G₀W₀": 3.91}, {"member": "n = 1 in 16 formula units, Ti₁₃In₂WO₃₂", "note": "As the cell repeats, its added In and W atoms form endless sheets of sites under 4 Å apart. Its own record lists a doubt.", "r²SCAN+rVV10": 2.51, "PBEsol": 2.13, "LDA": 2.09, "HSE06": 3.66, "dielectric-dependent hybrid": 3.59}, {"member": "n = 1 in 8 formula units, Ti₅In₂WO₁₆", "note": "As the cell repeats, its added In and W atoms form endless sheets of sites under 4 Å apart. Its own record lists a doubt.", "r²SCAN+rVV10": 2.59, "PBEsol": 2.23, "LDA": 2.16, "HSE06": 3.74, "dielectric-dependent hybrid": 3.79}], "agreement": {"margin": 0.02, "all methods": {"on_each_member's_sign": {"agree": 3, "disagree": 0}, "on_each_pair's_order": {"agree": 2, "disagree": 1}}, "PBEsol against r²SCAN+rVV10": {"on_each_member's_sign": {"agree": 3, "disagree": 0}, "on_each_pair's_order": {"agree": 2, "disagree": 0, "too_close_to_tell": 1}, "mean_difference": -0.383, "mean_absolute_difference_as_percent_of_the_mean_size": 15.0, "mean_absolute_difference_in_changes_between_members_as_percent_of_their_mean_size": 62.5}, "LDA against r²SCAN+rVV10": {"on_each_member's_sign": {"agree": 3, "disagree": 0}, "on_each_pair's_order": {"agree": 2, "disagree": 0, "too_close_to_tell": 1}, "mean_difference": -0.43, "mean_absolute_difference_as_percent_of_the_mean_size": 16.9, "mean_absolute_difference_in_changes_between_members_as_percent_of_their_mean_size": 25.0}, "HSE06 against r²SCAN+rVV10": {"on_each_member's_sign": {"agree": 3, "disagree": 0}, "on_each_pair's_order": {"agree": 3, "disagree": 0}, "mean_difference": 1.15, "mean_absolute_difference_as_percent_of_the_mean_size": 45.0, "mean_absolute_difference_in_changes_between_members_as_percent_of_their_mean_size": 12.5}, "dielectric-dependent hybrid against r²SCAN+rVV10": {"on_each_member's_sign": {"agree": 3, "disagree": 0}, "on_each_pair's_order": {"agree": 2, "disagree": 1}, "mean_difference": 1.08, "mean_absolute_difference_as_percent_of_the_mean_size": 42.2, "mean_absolute_difference_in_changes_between_members_as_percent_of_their_mean_size": 312.5}}}]}